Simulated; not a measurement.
{"formula": "K2SmP2S7", "space_group": "C2", "property": "Bader charges", "method": {"name": "r²SCAN+rVV10, with Bader's analysis of the density", "program": "our DFT code", "known_error": "In our tests on ten compounds of lanthanides with 4f in the core, our DFT code's charge on the lanthanide was 0.03 to 0.08 e higher than VASP's, and no other element's differed by more."}, "notes": ["Sites are numbered by element in the order of the structure's list, and are given only where an element's atoms differ by 0.05 e or more.", "A Bader charge is not an oxidation state: in a salt it's usually smaller, and in an alloy it also counts how the atoms share the space.", "Our own script averages the atoms' charges, and gives any maximum of the density on a bond between two like atoms of a non-metal or metalloid to those atoms.", "The remaining notes are on the crystal's structure and ground state.", "Sm is calculated as trivalent, with its 4f electrons held in the core, so their moment and levels are left out. Its PAW file is pslibrary's, regenerated with an added f projector that was set by agreement with VASP.", "Sm's empty 4f level may really lie below the conduction band, and narrow the gap.", "The gap in r²SCAN+rVV10 is usually too narrow, unless a real 4f level lies inside it."], "caution": "The crystal's structure or ground state is in some doubt; see the notes after the results.", "structure": {"cell": {"a": 22.51, "b": 6.695, "c": 8.484, "beta": 78.05}, "sites": [["K", "4c", 0.0263, 0, 0.2248], ["K", "4c", 0.1942, -0.0314, 0.637], ["Sm", "4c", 0.1558, 0.4847, 0.0482], ["P", "4c", 0.0304, 0.4971, 0.8796], ["P", "4c", 0.2004, 0.03, 0.226], ["S", "4c", 0.024, 0.4942, 0.279], ["S", "4c", 0.0819, 0.2483, 0.8832], ["S", "4c", 0.0821, 0.7446, 0.888], ["S", "4c", 0.2173, 0.4868, 0.7152], ["S", "4c", 0.1447, 0.7919, 0.2926], ["S", "4c", 0.1591, 0.276, 0.3401], ["S", "4c", 0.2166, 0.0917, 0.9824]], "relaxed_in": "r²SCAN+rVV10", "starting_structure": "a calculated one from the Materials Project"}, "values": {"mean_charges_e": {"K": 0.85, "Sm": 1.97, "P": 1.51, "S": -0.96}, "charges_of_unlike_sites_e": {"P1": 1.41, "P2": 1.61, "S1": -0.95, "S2": -0.97, "S3": -0.98, "S4": -0.93, "S5": -0.95, "S6": -0.94, "S7": -0.97}, "mean_basin_volumes_Å3": {"K": 21.6, "Sm": 17.8, "P": 10.2, "S": 31.3}}, "ground_state": {"method": "r²SCAN+rVV10", "program": "our DFT code", "energy_above_hull_meV_per_atom": 0, "magnetic_order_without_4f_moments": "none"}, "notes_on_the_results": {"notes": ["The basins leave out 4% of the cell, where the density is under 0.001 electrons per bohr³.", "The remaining notes are on the crystal's structure and ground state.", "The crystal's relaxation moved far from the starting structure."]}, "run_times": {"this_property": ["Our DFT code, r²SCAN+rVV10 single point with Bader charges (24 atoms, 72 k-points): 32 s on 16 vCPUs (AMD EPYC)."]}}